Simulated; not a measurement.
{"reaction": "[Pt(C₃H₄N₂)(H₂O)₃]²⁺ ⇌ [Pt(C₃H₄N₂)(OH)(H₂O)₂]⁺ + H⁺", "what": "Loss of a proton from Pt(II) with 1 × imidazole, at a net charge of +2", "ligand": {"name": "imidazole", "as_a_neutral_molecule": "C₃H₄N₂", "SMILES_without_its_movable_protons,_and_with_its_donors_numbered": "c1c[n-:1]c[n:2]1"}, "about": "An equilibrium in water at 25 °C and infinite dilution, of the sort that decides what wet etches, cleans and polishes dissolve and keep in solution. A complex here has one central atom, and is given in its lowest form found, with whatever number of bound waters that has. Ions and ligands are crossed to fill series, so many of these species would really precipitate, polymerise or react further, or form too slowly to be seen, and none of that is considered.", "series": ["Loss of a proton from M(II) with 1 × imidazole, at a net charge of +2", "Loss of a proton from Pt(II) with 1 × L, at a net charge of +2", "Loss of a proton from Pt(II) with n × imidazole, at a net charge of +2", "Loss of a proton from Pt(II) with 1 × imidazole, at a net charge of q"], "method": {"solvent": "There are two models of the water, both inside a continuum. The fuller one gives each solute 12 explicit outer waters, beyond any that are bound to its centre. The other has no outer waters. The continuum has no hydrogen bonds, and hydrates small or highly charged ions too weakly, so without outer waters a reaction that neutralises charge is often too favourable by many powers of ten.", "structures": "The learned potential OrbMol-v2, with a cheap continuum and corrections from DFT, searched the number of bound waters, the donors, the protons' places, the shape and the conformation. The lowest forms were then relaxed in B3LYP-D4 by PySCF, in C-PCM water with SMD's radii, with def2-SVP on H to F, def2-TZVP on heavier atoms (less the main groups' f functions), and diffuse functions on N, chalcogens and halogens. They were ranked by their free energy in ωB97M-V, the main method, less 8 kJ/mol for each bound water, which is our estimate of its gain from outer waters. The lowest was given outer waters, as were any close second and any likely form with one or two more bound waters, which may last only among outer ones. The lowest of those was then taken, by that method and the potential's vibrations, or by DFT's own where those were in doubt. It's used in every method. The model with no outer waters uses the form from which that cluster was begun, which needn't be its own lowest. Except under its clusters, a species is described below as it is with no outer waters.", "outer_waters": "The learned potential searched about 250 arrangements of the outer waters on that form, and B3LYP-D4 relaxed the whole of the likeliest cluster in which the solute keeps its protons and ligands. Its vibrations are from one-sided differences of DFT's forces, less the potential's estimate of their anharmonic error. A solute X has the chemical potential of X(H₂O)₁₂, less that of (H₂O)₁₂ at a twelfth of the liquid's concentration. One minimum so stands for the liquid's many arrangements. Bound waters may come off as it relaxes, which leaves more than 12 outer ones, and those further ones are subtracted at water's own chemical potential. The solute's conformation isn't searched again among the waters, so it may keep an inner hydrogen bond that they would really open. A free ligand, or an ion with only water's ligands, usually has the mean of two or three independent searches. Any CCSD(T) value with outer waters is ωB97M-V's, plus what CCSD(T) changes in the reaction without them, in which each proton is for this counted as H₃O⁺ less H₂O. There is none if a species has another form among the waters.", "free_energies": "All methods share the terms for nuclear motion: a rigid rotor with B3LYP-D4's unscaled harmonic vibrations, from differences of its forces, with Grimme's free-rotor entropy for modes under about 100 cm⁻¹. Small imaginary wavenumbers, which waters' nearly free turns often give, count as real. The terms include the spin's multiplicity and the symmetry number, which for a complex and its clusters is that of its donors on the nearest ideal polyhedron, halved if it's chiral and its ligand isn't. A linear complex has the whole molecule's, if that is larger. Other forms, conformers and orbital degeneracy aren't counted. Solutes are at 1 mol/L, and water is the pure liquid.", "energies": "Final energies are single points by PySCF, in the def2-TZVPD basis with density fitting, in SMD's continuum of water at 25 °C, with SMD18's radii for Br and I and at least 2 Å for each metal. Elements past Kr have def2's scalar-relativistic core potentials, and there is no other relativity, no spin–orbit coupling and no counterpoise correction. The second continuum is C-PCM, with 1.2 times the van der Waals radii (1.32 Å for H, and at least 2.4 Å for metals) and no surface tensions. The values in a vacuum are on the same structures. There most ions with two or more negative charges don't bind their last electrons, which only the basis holds in. CCSD(T) is a composite estimate of its basis limit in a vacuum, with ωB97M-V's solvation energy added: Hartree–Fock in quadruple zeta, MP2's correlation extrapolated from triple and quadruple zeta (both by PySCF), and Psi4's DLPNO-CCSD(T) less its local MP2 in triple zeta, with its normal cut-offs, but for a tight one on pairs and looser ones on triples. The bases are jun-cc-pV(n+d)Z for H, B to F and Al to Cl, cc-pwCVnZ for the d block, and aug-cc-pwCVnZ less its highest diffuse shell for the heavier p block, with core potentials from Cu on. The d block's outer cores and the heavier p block's d shells are correlated, and other cores are frozen. On 14 small reactions of ours, the local approximation was 0.014 eV (0.6% of their mean size) from canonical CCSD(T) on average, and at most 0.04 eV (3%), and bound every complex a little too weakly.", "water": "With outer waters, a water molecule's chemical potential is the step from (H₂O)₁₂ to (H₂O)₁₃, by the means of about 16 searches of each. Without them, it's that of one molecule in the continuum, at 55.34 mol/L.", "protons": "With outer waters, the proton's chemical potential is calculated, as the step from (H₂O)₁₂ to H⁺(H₂O)₁₂. Without them it isn't calculated: its hydration free energy is −1112.5 kJ/mol, which Tissandier and colleagues derived from measurements (as given by Kelly, Cramer and Truhlar, J. Phys. Chem. B 111, 408).", "properties": "Charges, spins and Wiberg's bond orders are of ωB97M-V's orbitals in SMD, in intrinsic atomic orbitals that are built on the free atoms' Hartree–Fock orbitals. The frontier levels are that calculation's too, where the lowest empty one is often a diffuse state, and the dipole is about the centre of mass.", "tests": "Of 464 species that were searched again with twice the starts, 13 came out over 14 kJ/mol lower with outer waters, which is 2.5 powers of ten in a constant, and 13 as much higher. The largest fall was 25 kJ/mol. Of 925 searches of outer waters on ions that had several, 1 ended over 25 kJ/mol above their middle one, or the lower of two. Such a stray is left out, but wouldn't be noticed in a complex with a ligand, which nearly always has only one. In 189 reactions with no outer waters, ωB97M-V/def2-QZVPPD was 2.9 kJ/mol from the main method on average (4.2% of their free energies' mean size). In 189 reactions with no outer waters, ωB97M-V by Psi4 was 0.9 kJ/mol from the main method on average (1.3% of their free energies' mean size).", "runs": "The runs below include those on rival forms, whose warnings needn't apply to the forms that are used."}, "results": [{"model": "with 12 outer waters", "equation": "[Pt(C₃H₄N₂)(H₂O)₃]²⁺ ⇌ [Pt(C₃H₄N₂)(OH)(H₂O)₂]⁺ + H⁺", "known_error": "Against 183 pKa values of complexes and oxoacids that were measured, or follow from measured constants, ωB97M-V's values with 12 outer waters were 1.6 powers of ten off on average (26% of their mean size), with a mean error of −0.3. The other methods' average misses were: PBE0-D3(BJ) 2.2, r²SCAN-D4 2.6, CCSD(T) 2.1 (on 81). Between like-charged cases that differ only in the ion or the ligand, the 1548 changes were off by 55% of their measured mean size, and 90% of the 1221 of a power of ten or more had the right sign. Within one oxidation state, the 563 changes were off by 80% of their measured mean size, and 85% of the 362 of a power of ten or more had the right sign. The check of ωB97M-V, whose marks were 2 powers of ten, 50% and 85%, was missed. For the 27 with this case's charges, the mean error was −0.4, with a standard deviation of 1.6. Too few have this ion or this ligand to give an error for those.", "scatter": "Independent searches of one solute's outer waters scatter by about 6 kJ/mol, which here is a standard deviation of about 1.4 in the value.", "pKa": {"ωB97M-V": 0.8, "PBE0-D3(BJ)": -0.4, "r²SCAN-D4": -1.0, "CCSD(T)": -0.2}, "agreement": "The 4 methods differ in sign, and span 1.8. They share the structures and the model of the water, whose errors aren't in that spread."}, {"model": "with no outer waters", "equation": "[Pt(C₃H₄N₂)(H₂O)₃]²⁺ ⇌ [Pt(C₃H₄N₂)(OH)(H₂O)₂]⁺ + H⁺", "known_error": "Against 184 pKa values of complexes and oxoacids that were measured, or follow from measured constants, ωB97M-V's values with no outer waters were 3.7 powers of ten off on average (61% of their mean size), with a mean error of −1.6. The other methods' average misses were: PBE0-D3(BJ) 3.7, r²SCAN-D4 3.6, LC-ωPBE-D3(BJ) 3.8, CCSD(T) 4.3 (on 98). Between like-charged cases that differ only in the ion or the ligand, the 1583 changes were off by 91% of their measured mean size, and 87% of the 1256 of a power of ten or more had the right sign. Within one oxidation state, the 564 changes were off by 118% of their measured mean size, and 85% of the 363 of a power of ten or more had the right sign. The check of ωB97M-V, whose marks were 2 powers of ten, 50% and 85%, was missed. For the 27 with this case's charges, the mean error was −3.1, with a standard deviation of 2.6. Too few have this ion or this ligand to give an error for those.", "pKa": {"ωB97M-V": -1.9, "PBE0-D3(BJ)": -0.1, "r²SCAN-D4": -2.2, "LC-ωPBE-D3(BJ)": 1.0, "CCSD(T)": -1.2}, "agreement": "The 5 methods differ in sign, and span 3.2, or 168% of ωB97M-V's value. They share the structures and the model of the water, whose errors aren't in that spread.", "in_another_continuum": {"ωB97M-V in C-PCM": -5.6}}], "free_energy's_parts_kJ_per_mol": {"ωB97M-V energy in a vacuum": 598.1, "ωB97M-V SMD solvation": 560.4, "the protons' cited hydration": -1112.5, "B3LYP-D4 nuclear motion, with spin and symmetry": -57.1, "total with no outer waters": -11.1, "ωB97M-V change to the model with outer waters": 15.4, "total with 12 outer waters": 4.3}, "species": [{"species": "[Pt(C₃H₄N₂)(H₂O)₃]²⁺", "spin": "singlet", "spins_tried": ["singlet"], "coordination_number": 4, "shape": "square planar", "opposite_each_other": ["H₂O and H₂O", "H₂O and ring N of C₃H₄N₂"], "bonds_to_the_centre": [{"donor": "ring N of C₃H₄N₂", "B3LYP-D4_lengths_Å": [1.989], "ωB97M-V_bond_orders": [0.53]}, {"donor": "H₂O", "B3LYP-D4_lengths_Å": [2.045, 2.045, 2.084], "ωB97M-V_bond_orders": [0.37, 0.37, 0.3]}], "ωB97M-V_charges_e": {"Pt": 0.92, "C₃H₄N₂": 0.36, "H₂O, on average": 0.24}, "the_ligands'_movable_protons_are_on": {"ring N": 1}, "most_positive_proton": {"on": "O", "ωB97M-V_charge_e": 0.458, "B3LYP-D4_bond_length_Å": 0.976}, "ωB97M-V_levels_eV": {"highest filled": -9.559, "lowest empty": 0.291}, "ωB97M-V_dipole_D": 2.65, "ωB97M-V_SMD_solvation_energy_kJ_per_mol": -854.8, "CCSD_T1_diagnostic": 0.014, "B3LYP-D4_zero_point_energy_kJ_per_mol": 398.6, "symmetry_number": 2, "searched": {"relaxations by the learned potential": 352, "constitutions ranked by DFT": 6, "forms that DFT began to relax": 5}, "B3LYP-D4_harmonic_wavenumbers_cm⁻¹": "47i 36 89 110 122 140 183 186 214 245 283 292 446 479 484 621 622 654 672 684 690 754 791 853 858 866 892 927 978 1080 1098 1144 1220 1286 1375 1467 1549 1588 1590 1602 1603 3285 3296 3302 3590 3681 3688 3702 3749 3753 3770", "B3LYP-D4_atoms_Å": "Pt 0.000 0.000 0.000; C -3.756 -1.572 -0.870; C -2.519 -1.116 -1.241; N -1.846 -0.733 -0.092; C -2.652 -0.952 0.949; N -3.812 -1.457 0.500; H -4.587 -1.957 -1.455; H -2.070 -1.033 -2.226; H -2.421 -0.757 1.993; O 0.622 -1.437 -1.316; O 1.924 0.790 0.137; O -0.643 1.426 1.318; H 1.519 -1.267 -1.660; H 2.608 0.112 0.290; H -1.259 2.062 0.909; H -4.602 -1.714 1.091; H 2.199 1.274 -0.664; H 0.092 1.955 1.681; H 0.653 -2.324 -0.911", "its_clusters_with_outer_waters": [{"hydrogen_bonds_given_to_the_outer_waters": 7, "hydrogen_bonds_taken_from_them": 1, "ωB97M-V_charge_on_them_e": 0.6, "B3LYP-D4_bonds_to_the_centre_Å": {"ring N of C₃H₄N₂": [1.993], "H₂O": [2.041, 2.05, 2.081]}, "ωB97M-V_chemical_potential_less_that_with_no_outer_waters_kJ_per_mol": -42.1}], "the_first_cluster's_B3LYP-D4_atoms_Å": "Pt 0.000 0.000 0.000; C -3.714 -1.785 -0.647; C -2.541 -1.234 -1.095; N -1.800 -0.857 0.011; C -2.506 -1.176 1.098; N -3.666 -1.737 0.727; H -4.564 -2.198 -1.183; H -2.181 -1.081 -2.107; H -2.198 -1.011 2.128; O 0.560 -1.216 -1.540; O 1.863 0.927 0.029; O -0.596 1.283 1.483; H 1.064 -0.650 -2.202; H 2.606 0.349 -0.321; H -0.692 2.185 1.038; H -4.401 -2.079 1.378; H 1.795 1.705 -0.608; H 0.158 1.392 2.123; H 1.218 -1.904 -1.202; O 3.168 4.849 -0.935; H 4.086 4.568 -0.791; H 3.234 5.674 -1.442; O 1.416 2.846 -1.703; H 0.585 3.141 -1.275; H 2.056 3.578 -1.547; O 2.582 -5.430 -1.355; H 3.432 -5.612 -1.787; H 1.916 -5.667 -2.019; O 1.213 -2.557 1.970; H 1.767 -2.031 2.599; H 0.580 -1.905 1.616; O 2.337 -2.835 -0.497; H 2.021 -2.853 0.443; H 2.427 -3.771 -0.801; O 1.787 1.446 2.744; H 2.100 2.285 3.117; H 2.105 1.423 1.814; O 3.751 -0.592 -1.027; H 4.647 -0.548 -0.661; H 3.411 -1.502 -0.834; O 2.652 -0.998 3.722; H 2.407 -0.087 3.435; H 3.612 -1.050 3.596; O -5.700 -2.672 2.440; H -5.432 -3.424 2.992; H -6.015 -2.007 3.072; O 1.455 4.920 1.280; H 2.123 4.917 0.558; H 1.842 4.377 1.985; O 2.015 0.368 -3.107; H 2.833 0.142 -2.619; H 1.782 1.261 -2.780; O -0.600 3.562 0.183; H -1.399 4.109 0.135; H 0.095 4.121 0.627"}, {"species": "[Pt(C₃H₄N₂)(OH)(H₂O)₂]⁺", "spin": "singlet", "spins_tried": ["singlet"], "coordination_number": 4, "shape": "square planar", "opposite_each_other": ["H₂O and OH", "H₂O and ring N of C₃H₄N₂"], "bonds_to_the_centre": [{"donor": "ring N of C₃H₄N₂", "B3LYP-D4_lengths_Å": [1.988], "ωB97M-V_bond_orders": [0.51]}, {"donor": "OH", "B3LYP-D4_lengths_Å": [1.978], "ωB97M-V_bond_orders": [0.56]}, {"donor": "H₂O", "B3LYP-D4_lengths_Å": [2.096, 2.112], "ωB97M-V_bond_orders": [0.28, 0.27]}], "ωB97M-V_charges_e": {"Pt": 0.85, "C₃H₄N₂": 0.33, "OH": -0.57, "H₂O, on average": 0.19}, "the_ligands'_movable_protons_are_on": {"ring N": 1}, "most_positive_proton": {"on": "O", "ωB97M-V_charge_e": 0.449, "B3LYP-D4_bond_length_Å": 0.974}, "ωB97M-V_levels_eV": {"highest filled": -9.23, "lowest empty": 0.548}, "ωB97M-V_dipole_D": 6.92, "ωB97M-V_SMD_solvation_energy_kJ_per_mol": -294.4, "CCSD_T1_diagnostic": 0.0159, "B3LYP-D4_zero_point_energy_kJ_per_mol": 362.2, "symmetry_number": 1, "searched": {"relaxations by the learned potential": 528, "constitutions ranked by DFT": 16, "forms that DFT began to relax": 7}, "B3LYP-D4_harmonic_wavenumbers_cm⁻¹": "22 55 83 105 110 151 164 184 208 244 277 290 412 421 578 607 615 618 655 683 752 756 766 849 888 928 956 977 1080 1098 1142 1215 1283 1375 1465 1546 1584 1589 1597 3284 3297 3302 3594 3701 3718 3771 3778 3786", "B3LYP-D4_atoms_Å": "Pt 0.000 0.000 0.000; C 2.506 0.243 3.320; C 1.350 -0.152 2.699; N 1.397 0.286 1.385; C 2.553 0.929 1.213; N 3.239 0.915 2.369; H 2.863 0.102 4.337; H 0.504 -0.709 3.089; H 2.897 1.396 0.295; O 1.336 -0.515 -1.364; O -1.487 0.548 1.396; O -1.473 -0.345 -1.451; H 4.154 1.341 2.509; H 2.031 -1.034 -0.932; H -1.538 1.512 1.524; H -2.381 0.274 1.123; H -1.082 -0.762 -2.241; H -1.891 0.476 -1.768", "its_clusters_with_outer_waters": [{"hydrogen_bonds_given_to_the_outer_waters": 6, "hydrogen_bonds_taken_from_them": 3, "ωB97M-V_charge_on_them_e": 0.27, "B3LYP-D4_bonds_to_the_centre_Å": {"ring N of C₃H₄N₂": [1.992], "OH": [2.006], "H₂O": [2.083, 2.094]}, "ωB97M-V_chemical_potential_less_that_with_no_outer_waters_kJ_per_mol": -33.7}], "the_first_cluster's_B3LYP-D4_atoms_Å": "Pt 0.000 0.000 0.000; C 2.603 0.752 3.172; C 1.408 0.308 2.665; N 1.417 0.523 1.298; C 2.586 1.085 0.990; N 3.320 1.236 2.103; H 2.994 0.761 4.186; H 0.558 -0.143 3.169; H 2.914 1.370 -0.005; O 1.372 -0.832 -1.204; O -1.434 0.948 1.177; O -1.508 -0.536 -1.351; H 4.298 1.582 2.100; H 2.127 -1.205 -0.698; H -1.568 1.846 0.751; H -2.293 0.452 1.095; H -1.126 -1.036 -2.121; H -1.936 0.297 -1.731; O 4.665 1.703 -2.404; H 3.686 1.586 -2.537; H 5.062 1.540 -3.273; O -2.656 5.559 0.630; H -2.608 6.255 -0.045; H -2.216 5.943 1.405; O 0.010 -1.666 -3.242; H 0.023 -2.609 -3.464; H 0.680 -1.522 -2.505; O 1.986 1.390 -2.560; H 1.535 1.223 -3.419; H 1.810 0.556 -2.036; O 6.032 1.781 1.645; H 6.275 2.652 1.294; H 5.976 1.190 0.854; O -3.500 -0.700 0.690; H -3.050 -0.931 -0.146; H -4.349 -0.316 0.422; O 3.649 -1.848 0.124; H 4.343 -1.172 -0.061; H 3.493 -1.785 1.078; O 0.520 0.573 -4.785; H 0.325 -0.298 -4.366; H 1.035 0.362 -5.578; O 5.595 0.059 -0.466; H 5.265 0.631 -1.211; H 6.387 -0.379 -0.811; O 1.011 3.509 -1.109; H 1.612 3.565 -0.351; H 1.339 2.733 -1.632; O -1.548 3.187 -0.214; H -0.616 3.343 -0.517; H -1.908 4.055 0.086; O -2.582 1.688 -2.224; H -2.297 2.318 -1.513; H -3.550 1.666 -2.177"}], "run_times": ["a search by a learned potential (OrbMol-v2, with a cheap continuum), with single points and forces by B3LYP-D4 in C-PCM water in PySCF, 4 runs (18 to 21 atoms): 210 to 387 s each on 8 vCPUs (AMD EPYC, Intel Xeon).", "relaxation of the likeliest forms by B3LYP-D4 in C-PCM water, in PySCF, 2 runs (18 to 19 atoms): 392 to 1,009 s each on 8 vCPUs (AMD EPYC, Intel Xeon).", "a search by a learned potential (OrbMol-v2, with a cheap continuum), with single points by B3LYP-D4 in C-PCM water in PySCF, 2 runs (3 to 21 atoms): 18 to 252 s each on 8 vCPUs (AMD EPYC).", "relaxation of the likeliest forms by B3LYP-D4 in C-PCM water, in PySCF (3 atoms): 17 s on 4 vCPUs (AMD EPYC).", "vibrations by B3LYP-D4 in C-PCM water, in PySCF (3 atoms): 5 s on 4 vCPUs (AMD EPYC).", "def2-TZVPD single points in PySCF, in four functionals in SMD water, and in ωB97M-V also in C-PCM and a vacuum, 7 runs (3 to 19 atoms): 11 to 394 s each on 4 vCPUs (AMD EPYC).", "vibrations by B3LYP-D4 in C-PCM water, in PySCF, 2 runs (18 to 19 atoms): 282 to 351 s each on 16 vCPUs (Intel Xeon).", "a search of outer waters by a learned potential (OrbMol-v2, with a cheap continuum), 2 runs (54 to 55 atoms): 639 to 1,149 s each on 32 vCPUs (AMD EPYC, Intel Xeon).", "relaxation with outer waters by B3LYP-D4 in C-PCM water, in PySCF, 2 runs (54 to 55 atoms): 686 to 1,405 s each on 16 vCPUs (AMD EPYC, Intel Xeon).", "vibrations with outer waters by B3LYP-D4 in C-PCM water, in PySCF, 4 runs (54 to 55 atoms): 1,663 to 2,482 s each on 32 vCPUs (AMD EPYC).", "def2-TZVPD single points in PySCF, in three functionals in SMD water, 2 runs (54 to 55 atoms): 1,361 to 1,364 s each on 16 vCPUs (Intel Xeon)."]}